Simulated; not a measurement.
{"formula": "Rb2GeO2Se", "space_group": "C2/m", "property": "spin–orbit splittings at the band edges", "method": {"name": "r²SCAN with spin–orbit coupling", "program": "dft", "known_error": "In our tests on 11 semiconductors with no atom heavier than tellurium, r²SCAN's split-off energies were typically 5% under the measured ones (in Carrier and Wei, arXiv:cond-mat/0403409), while its gaps are usually too narrow, and its spin splittings have had only one test against measurement (Sakano et al., arXiv:1205.3005)."}, "notes": ["The bands, and so the gap, were made self-consistent with spin–orbit coupling, with no atom moved.", "The crystal has an inversion, which with time reversal keeps every level twofold, so no band's spins are split.", "Coordinates of k are in the reciprocal axes of the conventional cell.", "The remaining notes are on the crystal's structure and ground state.", "The gap in r²SCAN+rVV10 is typically 20 to 30% too narrow, by our tests."], "structure": {"cell": {"a": 13.052, "b": 6.661, "c": 8.543, "beta": 127.06}, "sites": [["Rb", "4i", 0.0962, 0, 0.307], ["Rb", "4i", 0.3646, 0, 0.2618], ["Ge", "4i", 0.387, 0, 0.8203], ["O", "4g", 0, 0.3093, 0], ["O", "4i", 0.3796, 0, 0.6133], ["Se", "4i", 0.1938, 0, 0.7704]], "relaxed_in": "r²SCAN+rVV10", "starting_structure": "a calculated one from the Open Quantum Materials Database"}, "values": {"r²SCAN_gap_without_the_coupling_eV": 3.06, "r²SCAN_gap_with_the_coupling_eV": 3.04, "valence_top_at": "near k = (0, 0.17, 0)", "conduction_bottom_at": "Γ", "valence_spin_splitting_meV": 0, "valence_spin_splitting_coefficient_α_eV_Å": 0, "conduction_spin_splitting_meV": 0, "conduction_spin_splitting_coefficient_α_eV_Å": 0}, "ground_state": {"method": "r²SCAN+rVV10", "program": "dft", "energy_above_hull_meV_per_atom": 51, "magnetic_order": "none"}, "notes_on_the_results": {"notes": ["Without the coupling, neither edge is a threefold level that lies clear of the other bands, so no split-off energy is given."]}, "run_times": {"this_property": ["r²SCAN single point, 2 runs (12 atoms): 10 s (36 k-points) and 24 s (144 k-points) on 4 vCPUs (Intel Xeon).", "r²SCAN single point with band energies (12 atoms, 36 k-points, bands at 77 k-points): 13 s on 16 vCPUs (Intel Xeon).", "r²SCAN single point with band energies (12 atoms, 36 k-points, bands at 14 k-points): 12 s on 4 vCPUs (Intel Xeon).", "r²SCAN+SOC single point with band energies (12 atoms, 36 k-points, with a search for the band edges over many further k-points): 14 s on 16 vCPUs (Intel Xeon).", "Together these used 10 vCPU-minutes."]}}